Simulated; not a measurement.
{"formula": "Mg2Ag8Zn", "space_group": "Imm2", "property": "electric field gradients and quadrupole couplings", "method": {"name": "r²SCAN", "program": "dft", "known_error": "In our tests on 74 crystals, 83 quadrupole couplings of various elements lay typically 10% from the measured ones, and within 25% four times in five, though small ones can be far off."}, "notes": ["The gradients are for atoms at rest. Vzz is the tensor's principal value of largest size. A coupling is the size of eQVzz/h, for the isotope's tabulated quadrupole moment Q (Stone, IAEA, INDC(NDS)-0833, 2021). A site's number counts its element's sites in the structure's order."], "caution": "Some of these results are doubtful; see the notes after them.", "structure": {"cell": {"a": 4.517, "b": 11.874, "c": 7.252}, "sites": [["Mg", "4d", 0, 0.3531, 0], ["Ag", "2a", 0, 0, 0.5002], ["Ag", "2b", 0, 0.5, 0.288], ["Ag", "4d", 0, 0.1445, 0.815], ["Ag", "4d", 0, 0.2044, 0.2945], ["Ag", "4d", 0, 0.3584, 0.5937], ["Zn", "2a", 0, 0, 0.1155]], "relaxed_in": "r²SCAN", "starting_structure": "a calculated one from the Alexandria database"}, "values": {"sites": {"Mg": {"Vzz_1e21_V_per_m2": -1.28, "asymmetry": 0.79, "isotope": "25Mg", "quadrupole_coupling_size_MHz": 6.14, "highest_NQR_line_MHz": 1.68}, "Ag1": {"Vzz_1e21_V_per_m2": 3.35, "asymmetry": 0.72}, "Ag2": {"Vzz_1e21_V_per_m2": null}, "Ag3": {"Vzz_1e21_V_per_m2": 2.96, "asymmetry": 0.57}, "Ag4": {"Vzz_1e21_V_per_m2": 6.24, "asymmetry": 0.08}, "Ag5": {"Vzz_1e21_V_per_m2": 4.69, "asymmetry": 0.57}, "Zn": {"Vzz_1e21_V_per_m2": -1.89, "asymmetry": 0.82, "Vzz_axis": "along b", "isotope": "67Zn", "quadrupole_coupling_size_MHz": 5.58, "highest_NQR_line_MHz": 1.52}}}, "ground_state": {"method": "r²SCAN", "program": "dft", "energy_above_hull_meV_per_atom": 72, "magnetic_order": "none"}, "notes_on_the_results": {"notes": ["In 10²¹ V/m², Vzz comes out as −0.66 (asymmetry 0.62) at Ag2. That isn't given as a value, since it changes much with the k-points.", "At Zn, a coarser mesh of k-points changes the gradient by 6%.", "At Mg, Ag1, Ag3, Ag4 and Ag5, a coarser mesh of k-points may change the gradient by up to a quarter, or by 0.04 × 10²¹ V/m² where it is small.", "Where the asymmetry is near 1, Vzz's sign and axis say little."]}, "run_times": {"this_property": ["r²SCAN single point with electric field gradients, 2 runs (11 atoms): 11 s (540 k-points) and 31 s (960 k-points) on 16 vCPUs (AMD EPYC)."]}}